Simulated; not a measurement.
{"formula": "SrHfO3", "space_group": "Pnma", "property": "barrier to an ion's migration", "of": {"ion": "Sr", "charge": 2, "mechanism": "interstitial", "path": "the easiest"}, "method": {"name": "a search for hops in the learned potential PET-MAD, which gave no path to be calculated in r²SCAN", "program": "UPET 0.3.1 and ASE 3.30", "known_error": "For insulators' own interstitials we have compared only four barriers with measurements, and plain r²SCAN was 0.2 to 0.4 eV too low for F in three fluorites, and 0.06 for Ag in AgBr."}, "notes": ["Within one search, any second potential only recalculates the energies, with no atom moved, and its figures aren't given here.", "The values leave out spin–orbit coupling.", "The remaining notes are on the crystal's structure and ground state.", "The gap in r²SCAN is typically 20 to 30% too narrow, by our tests.", "With spin–orbit coupling a gap in r²SCAN is usually too narrow, so it needn't be nearer the real one than the gap without."], "values": {"barrier_eV": null}, "structure": {"cell": {"a": 5.798, "b": 8.164, "c": 5.768}, "sites": [["Sr", "4c", 0.0264, 0.25, 0.4943], ["Hf", "4a", 0, 0, 0], ["O", "4c", 0.4849, 0.25, 0.5694], ["O", "8d", 0.2176, 0.5365, 0.7175]], "relaxed_in": "r²SCAN", "starting_structure": "a calculated one from the Materials Project"}, "ground_state": {"method": "r²SCAN", "program": "dft", "energy_above_hull_meV_per_atom": 0, "magnetic_order": "none"}, "notes_on_the_results": {"notes": ["No barrier is given, since in the learned potential PET-MAD the atoms round the interstitial rearrange too far for it to be followed from site to site. That rests on structures that the potential relaxed and DFT didn't."]}, "run_times": {"this_property": ["The learned potential PET-MAD, relaxations and nudged elastic bands for an interstitial's hops, unfinished (81 atoms): 2.4 min on 16 vCPUs (AMD EPYC)."]}}